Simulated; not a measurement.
{"formula": "C5H9Br3O2", "space_group": "P2_1/m", "property": "refractive index and optical absorption", "method": {"name": "r²SCAN+rVV10 by independent particles, moved to HSE06's gap, without excitons, local fields, phonons or spin–orbit coupling", "program": "dft", "known_error": "In our tests on three crystals of molecules or rare-gas atoms the refractive index was 6 to 9% too high, partly because their relaxed cells are denser than the measured ones."}, "notes": ["Local fields, which are strong in a molecule or a molecular ion, would lower the index most along its bonds, and can halve the birefringence, though they hardly changed a carbonate's.", "The onsets rest on HSE06's gap, which is too narrow in such crystals, and leave out excitons, which lower a real edge and so take back much of that error, or reverse it. In our two tests, that gap lay 0.3 and 0.4 eV above the measured edge of absorption.", "Coordinates of k are in the reciprocal axes of the conventional cell.", "The remaining notes are on the crystal's structure and ground state.", "In a crystal of molecules, the gap in r²SCAN+rVV10 was typically 35 to 45% narrower than by G₀W₀ in our tests."], "values": {"refractive_index_at_long_wavelengths": 1.71, "electronic_permittivity": 2.94, "refractive_index_at_589_nm": 1.74, "refractive_index_at_589_nm_by_polarisation": {"at 4° from a": 1.64, "nearly perpendicular to the ab plane": 1.78, "along b": 1.79}, "birefringence_at_long_wavelengths": 0.142, "birefringence_at_589_nm": 0.155, "abbe_number": 41, "onset_of_direct_absorption_at_1_per_μm_eV": 4.41, "onset_above_band_gap_eV": 0.43, "onset_of_direct_absorption_at_10_per_μm_eV": 5.83, "direct_absorption_at_589_nm_per_μm": 0, "efficiency_of_an_ideal_solar_cell_0.5_μm_thick_by_direct_absorption_percent": 0.0}, "structure": {"cell": {"a": 4.064, "b": 18.967, "c": 5.933, "beta": 106.84}, "sites": [["C", "2e", 0.0323, 0.25, 0.3684], ["C", "4f", 0.3461, 0.5202, 0.7674], ["C", "4f", 0.4949, 0.5724, 0.9631], ["H", "2e", 0.7619, 0.25, 0.3601], ["H", "4f", 0.0729, 0.5111, 0.7494], ["H", "4f", 0.235, 0.0834, 0.0238], ["H", "4f", 0.3512, 0.6218, 0.9324], ["H", "4f", 0.3733, 0.5397, 0.6005], ["O", "4f", 0.4734, 0.5454, 0.1836], ["Br", "2e", 0.058, 0.25, 0.0469], ["Br", "4f", 0.2388, 0.1654, 0.5334]], "relaxed_in": "r²SCAN+rVV10", "starting_structure": "a measured one from the Crystallography Open Database"}, "ground_state": {"method": "r²SCAN+rVV10", "program": "dft", "energy_above_hull_meV_per_atom": 257, "magnetic_order": "none"}, "notes_on_the_results": {"notes": ["Every transition is moved up by 1.24 eV, which makes the least direct gap 4.35 eV, as in HSE06. The band gap in HSE06 is 3.99 eV, and without phonons nothing is absorbed between the two.", "The transition across r²SCAN+rVV10's least direct gap, at the zone-boundary point k = (0, 0, 0.5), is forbidden or nearly so: its Kane energy 2|p|²/m is under 0.01 eV. The first transition at that point whose mean Kane energy is 1 eV or more lies 2.75 eV higher.", "Some polarisation reaches 1 per μm at 4.39 eV, and at 5.57 eV all of them do, a spread of 1.18 eV. The first polarisation lies along b and the last at 18° from a, 90° apart. In between, the strongest absorption falls back to 1.2 per μm, at 5.20 eV.", "Up to 11 eV, the mean ε₂, smoothed by 0.1 eV, has 6 peaks, of which the lowest in energy and the most prominent are 0.39 at 4.6 eV, 1.9 at 7.6 eV, 2.6 at 8.5 eV and 3.7 at 10.3 eV.", "The remaining notes are on the crystal's structure and ground state.", "Its volume ends 7% smaller than in the measured structure from which it began. The calculation leaves out thermal and zero-point expansion."]}, "run_times": {"this_property": ["HSE06 single point with band energies (38 atoms, 20 k-points, bands at 5 k-points): 15 s on 16 vCPUs (AMD EPYC).", "r²SCAN+rVV10 single point with independent-particle optics (38 atoms, 40 k-points, 20-point k-mesh for the optics, 163 bands, k·p interpolation between the k-points): 51 s on 16 vCPUs (Intel Xeon).", "r²SCAN+rVV10 single point with independent-particle optics (38 atoms, 40 k-points, 1 k-point for the optics, 56 empty bands): 25 s on 16 vCPUs (Intel Xeon).", "Together these used 24 vCPU-minutes."]}}